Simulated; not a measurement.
{"molecule": "SiMe2(OMe)2", "what": "How dimethoxydimethylsilane ionises, takes up an electron and breaks into ions, in the gas", "formula": "C4H12O2Si", "ligands": {"Me": "methyl", "OMe": "methoxo"}, "about": "Each species is calculated as one molecule in vacuum, in its lowest form found. Molecules are chosen to fill series, and some have never been made.", "series": ["The ions of MMe2(OMe)2, in the gas", "The ions of Si(OMe)2X2, in the gas", "The ions of SiMe2X2, in the gas", "The ions of SiMeₙ(OMe)2, in the gas", "The ions of SiMe₄₋ₙ(OMe)ₙ, in the gas", "The ions of SiMe2(OMe)ₙ, in the gas", "Ions by the loss of Me from MMe2(OMe)2, in the gas", "Ions by the loss of X from Si(OMe)2X2, in the gas", "Ions by the loss of Me from SiMe2X2, in the gas", "Ions by the loss of Me from SiMe₄₋ₙ(OMe)ₙ, in the gas", "Ions by the loss of Me from SiMe2(OMe)ₙ, in the gas", "Ions by the loss of OMe from MMe2(OMe)2, in the gas", "Ions by the loss of OMe from Si(OMe)2X2, in the gas", "Ions by the loss of X from SiMe2X2, in the gas", "Ions by the loss of OMe from SiMeₙ(OMe)2, in the gas", "Ions by the loss of OMe from SiMe₄₋ₙ(OMe)ₙ, in the gas"], "method": {"program": "PySCF 2.15.1, with density fitting. Our own code converges most of its orbitals, by direct minimisation, moves the atoms, and does some of its sums in a faster order.", "structures": "Relaxed in ωB97X-D3(BJ) and def2-TZVP (def2-SVP on C and H past 12 atoms), with core potentials beyond Kr, and with diffuse s and p functions for an anion. Differences of its forces gave the harmonic vibrations. Hirshfeld's charges and spins rest on spherical, spin-restricted Hartree–Fock atoms in their ground configurations, with fractional fillings.", "search": "A neutral's shapes, conformers and spins were searched with the learned potential OrbMol-v2, and then with DFT. Each ion was relaxed in its likely spins, first in def2-SVP, from the neutral's structure, from forms that the potential proposed and, with up to 8 atoms, from stretched and bent ones. It's the lowest form that any start reached, even if its bonds changed. Other isomers weren't searched for, and may lie lower.", "energies": "Differences of single points on those structures, with all electrons and scalar relativity (X2C), in x2c-TZVPPall with diffuse s, p and d functions (on H, x2c-TZVPall with a diffuse s). Each electronic state is the lowest found in ωB97X-D3(BJ), and the other methods start from it. Open shells are unrestricted, and so is a singlet where that was found to lower it. The main method is ωB97M-V, whose VV10 term is added after convergence, and B2GP-PLYP is a double hybrid. Each species has the spin that is lowest in ωB97M-V, unless all three other functionals put another lower. PBE0, and r²SCAN more so, tend to spread a hole or an extra electron too widely, which makes such ions too stable. An anion counts only if it holds its electron, in ωB97M-V and at its own structure, since the energy of one that doesn't depends on the basis.", "CCSD(T)": "On BHandHLYP's determinant of the same state, in x2c-QZVPPall with diffuse s to f functions (on H, x2c-TZVPPall with diffuse s and p). The empty orbitals are cut to the natural ones with fillings over about 10⁻⁴, and MP2 adds the rest. The valence is correlated, with the outer core of groups 1 to 12 and the filled d shell of groups 13 and 14. It isn't extrapolated to a complete basis.", "shared_terms": "Every method's value includes the same spin–orbit shift, from two-component X2C with Boettger's screening, in a split-valence basis, with 30% exact and 70% non-collinear Slater exchange, whose spin part is scaled where a transition metal's spin would otherwise change. In tests that scaling itself lowered a state by up to 0.14 eV (2% of an ionisation energy), and which states had it isn't recorded. The shift can also miss much of a degenerate level's lowering, which matters most in small radicals of heavy metals. Adiabatic values and thresholds are for 0 K, with the same unscaled zero-point energies. Vertical ones have none. An affinity is positive where the anion lies below the neutral.", "neutrals_whose_search_was_refined_in_PBE0-D3(BJ)_in_dft": ["SiMe2(OMe)2", "SiMe(OMe)2", "CH3", "SiMe2(OMe)", "OCH3"]}, "checks_against_measurements": ["On 58 measured vertical ionisation energies of main-group molecules (all closed-shell, and mostly halides, hydrides and organics), ωB97M-V is off by a mean of 0.14 eV (1.3%), which passes the limit of 3% that was set beforehand, as do its trends. It had no case like this one, so this counts as unchecked.", "On 34 measured adiabatic ionisation energies of main-group molecules (mostly small hydrides, halides and alkyls, and none of Ga, In, Sn or Zn), ωB97M-V is off by a mean of 0.16 eV (1.6%), which passes the limit of 3% that was set beforehand, as do its trends. It had no case like this one, so this counts as unchecked.", "On 16 measured thresholds of dissociative ionisation (of halomethanes, three hydrides and three carbonyls), ωB97M-V is off by a mean of 0.25 eV (2.1%), which passes the limit of 3% that was set beforehand, as do its trends. It had no case like this one, so this counts as unchecked.", "Vertical affinities and the other thresholds have no check of their own."], "check_of_the_search": "120 of these molecules, of up to 25 atoms, were drawn at random and calculated again from other starts, with twice the search. Of 63 main-group ones, 59 kept their ionisation energies and adiabatic affinity within 0.05 eV (about 0.5% of an ionisation energy), and in 1 a value changed by over 0.2 eV or only one search found the ion. Of 57 with a transition metal, 54 kept their ionisation energies and adiabatic affinity within 0.05 eV (about 0.5% of an ionisation energy), and in none a value changed by over 0.2 eV or only one search found the ion.", "check_in_a_second_code": "Psi4 1.11 repeated ωB97M-V's single points for 56 small molecules drawn at random, from its own first guess and with no search for the electronic state. Of 99 adiabatic ionisation energies and affinities, 88 agree within 0.02 eV (about 0.2% of an ionisation energy, or 1% of an affinity), and 9 differ by over 0.1 eV. In 8 of those Psi4's total energies are the higher, as they would be if it stopped in a higher state. The median difference is 0.3 meV. ", "ionisation": {"vertical_ionisation_energy": {"eV": {"ωB97M-V": 10.06, "PBE0-D3(BJ)": 9.65, "r²SCAN-D4": 9.31, "B2GP-PLYP-D3(BJ)": 9.98, "CCSD(T)": 10.29}, "agreement": "They agree on its sign, and span 0.98 eV (10% of ωB97M-V's).", "of_which_eV": {"spin–orbit": 0.0}}, "adiabatic_ionisation_energy": {"eV": {"ωB97M-V": 9.27, "PBE0-D3(BJ)": 9.08, "r²SCAN-D4": 8.91, "B2GP-PLYP-D3(BJ)": 9.21, "CCSD(T)": 9.35}, "agreement": "They agree on its sign, and span 0.44 eV (5% of ωB97M-V's).", "of_which_eV": {"zero-point": -0.06, "spin–orbit": 0.0}}, "the_ion's_relaxation_from_the_neutral's_structure_in_ωB97M-V_eV": -0.73, "the_orbital_that_is_emptied_in_ωB97M-V": {"percent_on": {"O 2p": 48, "C 2p": 33, "H 1s": 10}, "rms_radius_Å": 2.0, "without_that_electron_it_is_a": "doublet"}}, "attachment": {"notes": ["At the neutral's structure, SiMe2(OMe)2⁻ isn't bound in these calculations, so no vertical affinity is given.", "No form of SiMe2(OMe)2⁻ was found that holds its electron and lies less than 1 eV above SiMe2(OMe)2, in ωB97X-D3(BJ) and without zero-point energy."]}, "breaking": {"a_threshold_is": "The least energy that an electron has to bring, for two parts at rest in their lowest forms. An ion can appear later than that, since no barrier or rate of breaking is calculated, and attachment happens only at the molecule's resonances, which aren't calculated either. A negative threshold means that the step gives out energy. To break a bond into neutrals or an ion pair, an electron usually has to excite the molecule first, which can take several eV more than the energy given. Only the breaks that are listed were calculated, and another, such as one within a ligand or the loss of H2 or HX, may need less.", "breaks": [{"parts": [{"species": "SiMe(OMe)2", "name": "dimethoxo(methyl)silicon", "spins": {"SiMe(OMe)2": "doublet", "SiMe(OMe)2⁺": "singlet", "SiMe(OMe)2⁻": "singlet"}, "in_ωB97M-V_eV": {"adiabatic ionisation energy": 5.8, "adiabatic electron affinity": 1.24}}, {"species": "CH3", "name": "methyl radical", "spins": {"CH3": "doublet", "CH3⁺": "singlet", "CH3⁻": "singlet"}, "in_ωB97M-V_eV": {"adiabatic ionisation energy": 9.74, "adiabatic electron affinity": 0.05}}], "thresholds": [{"bond dissociation energy at 0 K": "SiMe2(OMe)2 → SiMe(OMe)2 + CH3", "eV": {"ωB97M-V": 4.16, "PBE0-D3(BJ)": 3.91, "r²SCAN-D4": 3.75, "B2GP-PLYP-D3(BJ)": 3.98, "CCSD(T)": 4.09}, "agreement": "They agree on its sign, and span 0.41 eV (10% of ωB97M-V's).", "of_which_eV": {"zero-point": -0.22, "spin–orbit": 0.0}}, {"dissociative ionisation": "e⁻ + SiMe2(OMe)2 → SiMe(OMe)2⁺ + CH3 + 2 e⁻", "eV": {"ωB97M-V": 9.96, "PBE0-D3(BJ)": 9.92, "r²SCAN-D4": 9.8, "B2GP-PLYP-D3(BJ)": 9.84, "CCSD(T)": 10.0}, "agreement": "They agree on its sign, and span 0.20 eV (2% of ωB97M-V's).", "of_which_eV": {"zero-point": -0.18, "spin–orbit": 0.0}, "dissociation_energy_of_SiMe2(OMe)2⁺_into_these_in_ωB97M-V_eV": 0.69}, {"dissociative ionisation": "e⁻ + SiMe2(OMe)2 → SiMe(OMe)2 + CH3⁺ + 2 e⁻", "eV": {"ωB97M-V": 13.9, "PBE0-D3(BJ)": 13.91, "r²SCAN-D4": 13.9, "B2GP-PLYP-D3(BJ)": 13.76, "CCSD(T)": 13.9}, "agreement": "They agree on its sign, and span 0.15 eV (1% of ωB97M-V's).", "of_which_eV": {"zero-point": -0.18, "spin–orbit": 0.0}, "dissociation_energy_of_SiMe2(OMe)2⁺_into_these_in_ωB97M-V_eV": 4.62}, {"dissociative attachment": "e⁻ + SiMe2(OMe)2 → SiMe(OMe)2⁻ + CH3", "eV": {"ωB97M-V": 2.92, "PBE0-D3(BJ)": 2.91, "r²SCAN-D4": 2.79, "B2GP-PLYP-D3(BJ)": 2.95, "CCSD(T)": 2.91}, "agreement": "They agree on its sign, and span 0.16 eV (5% of ωB97M-V's).", "of_which_eV": {"zero-point": -0.28, "spin–orbit": 0.0}}, {"dissociative attachment": "e⁻ + SiMe2(OMe)2 → SiMe(OMe)2 + CH3⁻", "eV": {"ωB97M-V": 4.11, "PBE0-D3(BJ)": 3.99, "r²SCAN-D4": 3.88, "B2GP-PLYP-D3(BJ)": 4.03, "CCSD(T)": 4.03}, "agreement": "They agree on its sign, and span 0.23 eV (6% of ωB97M-V's).", "of_which_eV": {"zero-point": -0.25, "spin–orbit": 0.0}}, {"ion pair": "e⁻ + SiMe2(OMe)2 → SiMe(OMe)2⁺ + CH3⁻ + e⁻", "eV": {"ωB97M-V": 9.91, "PBE0-D3(BJ)": 10.0, "r²SCAN-D4": 9.93, "B2GP-PLYP-D3(BJ)": 9.89, "CCSD(T)": 9.95}, "agreement": "They agree on its sign, and span 0.11 eV (1% of ωB97M-V's).", "of_which_eV": {"zero-point": -0.21, "spin–orbit": 0.0}}]}, {"parts": [{"species": "SiMe2(OMe)", "name": "methoxodimethylsilicon", "spins": {"SiMe2(OMe)": "doublet", "SiMe2(OMe)⁺": "singlet", "SiMe2(OMe)⁻": "singlet"}, "in_ωB97M-V_eV": {"adiabatic ionisation energy": 5.83, "adiabatic electron affinity": 1.03}}, {"species": "OCH3", "name": "methoxy radical", "spins": {"OCH3": "doublet", "OCH3⁺": "singlet", "OCH3⁻": "singlet"}, "in_ωB97M-V_eV": {"adiabatic ionisation energy, to OCH3⁺ (rearranged)": 7.17, "adiabatic electron affinity": 1.46}, "notes": ["OCH3⁺ has 1 stretched or broken C–H bond (1.89 Å) and 1 new O–H contact at a bonding distance (0.98 Å).", "In the search's def2-SVP, the lowest form with the neutral's bonds is a triplet 3.5 eV higher, which may not be a minimum."]}], "thresholds": [{"bond dissociation energy at 0 K": "SiMe2(OMe)2 → SiMe2(OMe) + OCH3", "eV": {"ωB97M-V": 5.22, "PBE0-D3(BJ)": 4.88, "r²SCAN-D4": 4.84, "B2GP-PLYP-D3(BJ)": 5.18, "CCSD(T)": 5.28}, "agreement": "They agree on its sign, and span 0.44 eV (8% of ωB97M-V's).", "of_which_eV": {"zero-point": -0.19, "spin–orbit": 0.0}}, {"dissociative ionisation": "e⁻ + SiMe2(OMe)2 → SiMe2(OMe)⁺ + OCH3 + 2 e⁻", "eV": {"ωB97M-V": 11.05, "PBE0-D3(BJ)": 10.91, "r²SCAN-D4": 10.92, "B2GP-PLYP-D3(BJ)": 11.09, "CCSD(T)": 11.27}, "agreement": "They agree on its sign, and span 0.36 eV (3% of ωB97M-V's).", "of_which_eV": {"zero-point": -0.18, "spin–orbit": 0.0}, "dissociation_energy_of_SiMe2(OMe)2⁺_into_these_in_ωB97M-V_eV": 1.78}, {"dissociative ionisation": "e⁻ + SiMe2(OMe)2 → SiMe2(OMe) + OCH3⁺ (rearranged) + 2 e⁻", "eV": {"ωB97M-V": 12.4, "PBE0-D3(BJ)": 12.24, "r²SCAN-D4": 12.29, "B2GP-PLYP-D3(BJ)": 12.35, "CCSD(T)": 12.42}, "agreement": "They agree on its sign, and span 0.18 eV (1% of ωB97M-V's).", "of_which_eV": {"zero-point": -0.08, "spin–orbit": 0.0}, "dissociation_energy_of_SiMe2(OMe)2⁺_into_these_in_ωB97M-V_eV": 3.12}, {"dissociative attachment": "e⁻ + SiMe2(OMe)2 → SiMe2(OMe)⁻ + OCH3", "eV": {"ωB97M-V": 4.19, "PBE0-D3(BJ)": 4.05, "r²SCAN-D4": 4.06, "B2GP-PLYP-D3(BJ)": 4.32, "CCSD(T)": 4.27}, "agreement": "They agree on its sign, and span 0.27 eV (6% of ωB97M-V's).", "of_which_eV": {"zero-point": -0.26, "spin–orbit": 0.0}}, {"dissociative attachment": "e⁻ + SiMe2(OMe)2 → SiMe2(OMe) + OCH3⁻", "eV": {"ωB97M-V": 3.76, "PBE0-D3(BJ)": 3.5, "r²SCAN-D4": 3.46, "B2GP-PLYP-D3(BJ)": 3.68, "CCSD(T)": 3.73}, "agreement": "They agree on its sign, and span 0.30 eV (8% of ωB97M-V's).", "of_which_eV": {"zero-point": -0.22, "spin–orbit": 0.0}}, {"ion pair": "e⁻ + SiMe2(OMe)2 → SiMe2(OMe)⁺ + OCH3⁻ + e⁻", "eV": {"ωB97M-V": 9.59, "PBE0-D3(BJ)": 9.53, "r²SCAN-D4": 9.53, "B2GP-PLYP-D3(BJ)": 9.59, "CCSD(T)": 9.73}, "agreement": "They agree on its sign, and span 0.20 eV (2% of ωB97M-V's).", "of_which_eV": {"zero-point": -0.2, "spin–orbit": 0.0}}]}], "notes": ["In ωB97M-V the lowest dissociative ionisation here is e⁻ + SiMe2(OMe)2 → SiMe(OMe)2⁺ + CH3 + 2 e⁻, at 9.96 eV. It's the lowest in the other methods too.", "In ωB97M-V the lowest dissociative attachment here is e⁻ + SiMe2(OMe)2 → SiMe(OMe)2⁻ + CH3, at 2.92 eV. It's the lowest in the other methods too."]}, "structures": [{"species": "SiMe2(OMe)2", "spin": "singlet", "in_ωB97X-D3(BJ)": {"parts": [{"part": "Si", "count": 1, "Hirshfeld_charge_e": 0.47}, {"part": "Me", "count": 2, "distances_Å": {"Si–C": 1.857}, "Hirshfeld_charge_e": -0.08}, {"part": "OMe", "count": 2, "distances_Å": {"Si–O": 1.651}, "Hirshfeld_charge_e": -0.16}], "angles_degrees": {"C–Si–C": [114], "C–Si–O": [105, 112], "O–Si–O": [110]}, "zero_point_energy_eV": 4.358, "atoms_Å": "Si 0.000 0.000 0.000; C 1.187 1.259 -0.674; H 1.451 1.033 -1.719; H 2.114 1.270 -0.079; H 0.756 2.272 -0.637; C 0.677 -1.729 0.005; H 1.581 -1.797 0.631; H -0.065 -2.446 0.389; H 0.943 -2.041 -1.017; C -2.184 1.061 -1.132; O -1.381 -0.081 -0.902; H -1.669 1.792 -1.781; H -3.110 0.745 -1.637; H -2.455 1.567 -0.188; C -1.249 -0.195 2.362; O -0.360 0.520 1.526; H -0.821 -1.165 2.672; H -2.215 -0.388 1.861; H -1.439 0.402 3.267"}}, {"species": "SiMe2(OMe)2⁺", "spin": "doublet", "⟨S²⟩_in_ωB97M-V": 0.75, "starts_relaxed": {"by the learned potential": 28, "by DFT": 3}, "in_ωB97X-D3(BJ)": {"parts": [{"part": "Si", "count": 1, "Hirshfeld_charge_e": 0.59, "Hirshfeld_spin": 0.12}, {"part": "Me", "count": 1, "distances_Å": {"Si–C": 2.152}, "Hirshfeld_charge_e": 0.29, "Hirshfeld_spin": 0.62}, {"part": "Me", "count": 1, "distances_Å": {"Si–C": 1.837}, "Hirshfeld_charge_e": 0.09, "Hirshfeld_spin": 0.08}, {"part": "OMe", "count": 2, "distances_Å": {"Si–O": 1.589}, "Hirshfeld_charge_e": 0.02, "Hirshfeld_spin": 0.1}], "angles_degrees": {"C–Si–C": [101], "C–Si–O": [99, 100, 115, 121], "O–Si–O": [115]}, "zero_point_energy_eV": 4.302, "atoms_Å": "Si 0.000 0.000 0.000; C 1.579 1.459 -0.103; H 2.023 1.203 -1.072; H 2.148 1.190 0.796; H 0.986 2.380 -0.055; C 0.955 -1.567 -0.089; H 1.687 -1.645 0.727; H 0.234 -2.398 -0.007; H 1.470 -1.644 -1.058; C -1.910 1.268 -1.534; O -0.790 0.388 -1.322; H -1.539 2.219 -1.942; H -2.568 0.789 -2.270; H -2.454 1.440 -0.594; C -0.429 0.146 2.729; O -0.716 0.442 1.353; H 0.255 -0.711 2.818; H -1.380 -0.089 3.226; H 0.016 1.035 3.198"}}], "run_times": ["ωB97X-D3(BJ) relaxations of a neutral species, with its vibrations, and its single points in four functionals and with spin–orbit coupling, and its ions at that structure, its Hartree–Fock orbitals and its dipole in small fields, in PySCF, 2 runs (15 to 19 atoms): 521 to 737 s each on 8 vCPUs (AMD EPYC, Intel Xeon).", "CCSD(T) in a quadruple-zeta basis, in PySCF, 9 runs (15 to 19 atoms): 186 to 4,390 s each on 16 vCPUs (AMD EPYC, Intel Xeon).", "search over the ions' shapes, conformers and spins, with the learned potential OrbMol-v2, 5 runs (4 to 19 atoms): 24 to 126 s each on 4 vCPUs (AMD EPYC).", "ωB97X-D3(BJ) relaxations of a cation, with its vibrations, and its single points in four functionals and with spin–orbit coupling, in PySCF, 2 runs (15 to 19 atoms): 352 to 943 s each on 8 vCPUs (AMD EPYC).", "ωB97X-D3(BJ) relaxations of an anion, in PySCF (19 atoms): 511 s on 8 vCPUs (Intel Xeon).", "ωB97X-D3(BJ) relaxations of an anion, with its vibrations, and its single points in four functionals and with spin–orbit coupling, in PySCF (15 atoms): 473 s on 8 vCPUs (AMD EPYC).", "ωB97X-D3(BJ) relaxations of a neutral species, with its vibrations, and its single points in four functionals and with spin–orbit coupling, and its ions at that structure, its Hartree–Fock orbitals and its dipole in small fields, in PySCF, 3 runs (4 to 14 atoms): 35 to 643 s each on 4 vCPUs (AMD EPYC).", "CCSD(T) in a quadruple-zeta basis, in PySCF, 6 runs (4 to 5 atoms): 9 to 30 s each on 4 vCPUs (AMD EPYC).", "ωB97X-D3(BJ) relaxations of a cation, with its vibrations, and its single points in four functionals and with spin–orbit coupling, in PySCF, 3 runs (4 to 14 atoms): 17 to 380 s each on 4 vCPUs (AMD EPYC).", "ωB97X-D3(BJ) relaxations of an anion, with its vibrations, and its single points in four functionals and with spin–orbit coupling, in PySCF, 3 runs (4 to 14 atoms): 29 to 569 s each on 4 vCPUs (AMD EPYC).", "CCSD(T) in a quadruple-zeta basis, in PySCF, 6 runs (14 atoms): 105 to 883 s each on 8 vCPUs (AMD EPYC, Intel Xeon)."]}